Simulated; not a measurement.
{"stack_from_the_bottom_up": "Mo(110) | Ti-terminated C49 TiSi2(010)", "subject": "The electrical resistance and the adhesion of a clean, sharp join of two conductors, as at the floor of a via in a chip's wiring.", "series": ["Sharp joins with Mo(110) (what changes is the other conductor, and with it the match of the lattices)", "Sharp joins with Ti-terminated C49 TiSi2(010) (what changes is the other conductor, and with it the match of the lattices)"], "method": {"structure": "Plane-wave PAW r²SCAN in our DFT code, at 0 K, with a smooth cutoff centred on 450 eV and no spin–orbit coupling. The slab has 95 atoms and 63 Å², with vacuum beyond it and a dipole correction. Its crystals share one plane lattice, at which each bulk was relaxed along the normal. Each lead's outer planes keep that bulk's spacing, and the upper ones move as one block. The rest was relaxed with 12 k-points in the plane and 0.2 eV of Gaussian smearing, with spin. The candidate forms were ranked without spin, and only the lowest few were tried with it.", "search": "The learned potentials PET-MAD-XS and PET-MAD proposed forms, in 360 relaxations and short anneals. Those varied each crystal's translation and twin, and the number of each lead's atoms at its face (by whole formula units), which come from or go to its bulk. 2 of 2 independent searches ended within 0.01 J/m² of PET-MAD's lowest. r²SCAN relaxed 1 form, and the lowest that kept both leads' crystals whole is given. The faces, their terminations and orientation, and the repeat were chosen, and not searched. The interfaces were kept sharp, so mixing and reaction weren't tried.", "resistance": "Landauer transmission at zero bias between two semi-infinite perfect crystals, from plane-wave PAW DFT in our DFT code, in r²SCAN, PBEsol and LAK (the meta-GGA of Lebeda, Aschebrock and Kümmel), all on one structure. The junction's potential comes from a slab of 230 atoms, with about 15 Å or more of each crystal, k-points that span 38 Å or more, a Gaussian smearing of 0.1 eV and no search for lower electronic states. Each crystal's potential comes from a bulk run of its own. The plane waves fade out smoothly around 450 eV in r²SCAN, 330 eV in PBEsol and 570 eV in LAK. The conductance per area, G, is averaged over the electrons' energies at 300 K, with the atoms at rest, and is summed over 1,434 inequivalent k-points in r²SCAN, which the program refined. With G₁ and G₂ the perfect crystals' ballistic conductances, the specific resistance is 1/G − (1/G₁ + 1/G₂)/2, a formula that takes the arriving electrons' directions to be randomised. 1 fΩ m² is 10⁻¹⁵ Ω m².", "adhesion": "The work of adhesion parts two materials. A bare lead is left with a perfect, pure face, for which any atoms come from or go to its bulk. Each half keeps the stack's plane lattice, and was shaken and relaxed by r²SCAN, with no search for reconstructions. The energies are single points with 28 k-points and 0.15 eV of smearing, extrapolated to none, each with a search for lower electronic states, which tries other magnetic orders in r²SCAN only. PBEsol and RPBE use r²SCAN's structures, scaled evenly to their own mean volume of the two leads."}, "checks_and_errors": {"resistance": "This method missed its lab check. On sharp joins of 27 pairs of elemental metals, the main method differed from the resistances measured in cold, mostly sputtered multilayers by a factor of 1.8 on average, with 16 too high, and several off by over threefold. A magnet counted by a quarter of the sum of its two spins' resistances. Without the 4 pairs that mix most in those samples the mean factor was 1.6. Where two pairs' measurements differ by over 75%, it ordered them rightly 83% of the time. Through a layer of h-BN it was many orders of magnitude under the one measurement, whose transferred sheet may not have been in clean contact. We found no usable measurement for a conducting liner, a residue or a compound's join. As a second code, SIESTA with TBtrans repeated 88 of our smaller junctions in PBEsol, on the same structures and by the same formula. Of those, 53 had a liner or residue, and 81 were drawn at random. It gave no result on 2 more. It hadn't finished 2 more. Our DFT code's whole resistance differed from SIESTA's by a median 1.9%, and by at most 17%.", "adhesion": "Works of adhesion missed our lab check, on 12 similar pairs, nearly all with Cu. Clean cells at 0 K differed from the measurements, most of which were made hot, by 99% of their size on average (10 too high).", "our_tests_of_these_stacks": "In 12 stacks, longer leads with refined k-points moved the resistance by under 4%, but by 9% through graphene. In eight, denser k-points moved the work by under 1%. Relaxing 4 Å more of each lead moved the work by up to 3%, and the resistance by up to 4% in six joins and by 5, 9 and 21% through three crystalline films. In 12 joins drawn at random, a search of twice the effort from another seed found a form over 0.01 J/m² lower once, by 0.02 J/m². Another orientation can change both values far more. ", "limits": "A real join is often rough, mixed or contaminated. A small repeat has no widely spaced misfit dislocations, and fixes the crystals' orientation and strain."}, "layers_in_r²SCAN": {"lower Mo": {"crystal": "bcc", "surface_cells": 9, "principal_strains_in_the_plane_percent": [1.2, -1.4], "strain_along_the_normal_percent": 0.1}, "upper TiSi2": {"crystal": "C49", "axes_of_its_indices_A": [3.5, 13.5, 3.6], "surface_cells": 5, "principal_strains_in_the_plane_percent": [1.5, -1.2], "strain_along_the_normal_percent": -0.1, "least_angle_between_its_closest_rows_and_those_of_the_crystal_below_deg": 0}, "atoms_added_to_the_lower_and_the_upper_lead's_perfect_face": [0, 0]}, "resistance": {"by_method": {"r²SCAN": {"specific_resistance_fOhm_m2": 7.82, "conductance_per_fOhm_m2": 0.09499, "perfect_crystal's_ballistic_conductance_per_fOhm_m2": {"lower Mo": 1.16, "upper TiSi2": 0.22}, "percent_of_channels_reflected": {"lower Mo": 91.8, "upper TiSi2": 56.8}, "percent_that_must_reflect_for_want_of_a_channel_at_the_same_wavevector_of_this_cell": {"lower Mo": 81.0, "upper TiSi2": 0.0}, "program's_estimate_of_the_k_sum's_error_in_the_conductance_percent": 0.8}, "PBEsol": {"specific_resistance_fOhm_m2": 7.28, "conductance_per_fOhm_m2": 0.1013, "perfect_crystal's_ballistic_conductance_per_fOhm_m2": {"lower Mo": 1.2, "upper TiSi2": 0.23}, "percent_of_channels_reflected": {"lower Mo": 91.6, "upper TiSi2": 55.9}, "percent_that_must_reflect_for_want_of_a_channel_at_the_same_wavevector_of_this_cell": {"lower Mo": 81.0, "upper TiSi2": 0.0}, "program's_estimate_of_the_k_sum's_error_in_the_conductance_percent": 0.8}, "LAK": {"specific_resistance_fOhm_m2": 8.1, "conductance_per_fOhm_m2": 0.09213, "perfect_crystal's_ballistic_conductance_per_fOhm_m2": {"lower Mo": 1.11, "upper TiSi2": 0.217}, "percent_of_channels_reflected": {"lower Mo": 91.7, "upper TiSi2": 57.6}, "percent_that_must_reflect_for_want_of_a_channel_at_the_same_wavevector_of_this_cell": {"lower Mo": 81.0, "upper TiSi2": 0.0}, "program's_estimate_of_the_k_sum's_error_in_the_conductance_percent": 0.8}}, "range_across_methods_as_percent_of_their_mean": 10.6, "what_it_adds_to_a_via_of_10_by_10_nm_in_r²SCAN_ohm": 78.2, "specific_resistance_if_the_join_scattered_every_electron_at_random_from_r²SCAN's_leads_fOhm_m2": 2.7}, "adhesion": {"lower Mo | upper TiSi2": {"work_of_adhesion_J_m2": {"r²SCAN": 3.9, "PBEsol": 4.22, "RPBE": 3.4}, "work_functions_of_the_parted_faces_in_r²SCAN_eV": {"lower half": 4.53, "upper half": 3.36}}}, "with_copper_for_comparison": {"Cu(111) | Mo(110)": {"specific_resistance_fOhm_m2": {"r²SCAN": 1.46, "PBEsol": 1.39, "LAK": 1.53}, "work_of_adhesion_J_m2": {"r²SCAN": 3.58, "PBEsol": 3.82, "RPBE": 2.85}}, "Cu(111) | Ti-terminated C49 TiSi2(010)": {"specific_resistance_fOhm_m2": {"r²SCAN": 9.33, "PBEsol": 9.14, "LAK": 9.45}, "work_of_adhesion_J_m2": {"r²SCAN": 2.54, "PBEsol": 2.82, "RPBE": 1.97}}}, "bonds_and_charges_in_r²SCAN": {"lower Mo | upper TiSi2": {"spacing_of_the_two_first_layers_A": 2.2, "their_ranges_of_heights_A": [0.14, 0.36], "pairs_of_the_two_materials": {"Mo-Si": {"shortest_A": 2.56, "within_3.07_A": {"per_nm2": 22.2, "mean_A": 2.79}}, "Mo-Ti": {"shortest_A": 2.66, "within_3.48_A": {"per_nm2": 28.6, "mean_A": 2.96}}}, "atoms_at_the_interface": {"lower Mo": {"Mo": {"atoms": 9, "mean_bader_charge_e": -0.05, "mean_hirshfeld_moment_muB": 0.0}}, "upper TiSi2": {"Ti": {"atoms": 5, "mean_bader_charge_e": 1.19, "mean_hirshfeld_moment_muB": -0.01}, "Si": {"atoms": 3, "mean_bader_charge_e": -0.88, "mean_hirshfeld_moment_muB": 0.0}}}}, "the leads' deeper relaxed planes": {"lower Mo": {"Mo": {"atoms": 18, "mean_bader_charge_e": 0.02, "mean_hirshfeld_moment_muB": 0.0}}, "upper TiSi2": {"Si": {"atoms": 15, "mean_bader_charge_e": -0.64, "mean_hirshfeld_moment_muB": 0.0}, "Ti": {"atoms": 5, "mean_bader_charge_e": 1.28, "mean_hirshfeld_moment_muB": 0.0}}}, "net_bader_charge_e_per_nm2": {"lower Mo": -0.5, "upper TiSi2": 0.5}}, "notes": ["In r²SCAN, PBEsol and LAK: a crystal's potential in the slab strays from its bulk's by over 0.15 eV somewhere, so the slab may be too short.", "r²SCAN found moments of up to 1.2 μB in the stack and 1.2 μB in the upper half, counting the slab's far faces.", "PBEsol found moments of up to 0.4 μB in the stack and 0.4 μB in the upper half, counting the slab's far faces.", "RPBE found moments of up to 0.9 μB in the stack and 0.9 μB in the upper half, counting the slab's far faces."], "structure": {"about": "The relaxed slab. Its first 18 atoms and its next 20 are perfect crystal, which the lower and the upper lead continue.", "cell_A": [[7.8108, 0.0, 0.0], [0.0341, 8.0702, 0.0], [0.0, 0.0, 34.0]], "atoms_A": [["Mo", 5.226, 4.483, 8.731], ["Mo", 0.023, 5.38, 8.731], ["Mo", 2.63, 6.277, 8.731], ["Mo", 5.237, 7.173, 8.731], ["Mo", 0.0, 0.0, 8.731], ["Mo", 2.607, 0.897, 8.731], ["Mo", 5.215, 1.793, 8.731], ["Mo", 0.011, 2.69, 8.731], ["Mo", 2.619, 3.587, 8.731], ["Mo", 6.524, 3.587, 6.5], ["Mo", 1.321, 4.483, 6.5], ["Mo", 3.928, 5.38, 6.5], ["Mo", 6.535, 6.277, 6.5], ["Mo", 1.332, 7.173, 6.5], ["Mo", 3.905, 0.0, 6.5], ["Mo", 6.513, 0.897, 6.5], ["Mo", 1.309, 1.793, 6.5], ["Mo", 3.917, 2.69, 6.5], ["Ti", 3.389, 2.507, 24.343], ["Ti", 4.965, 5.735, 24.343], ["Ti", 6.506, 0.893, 24.343], ["Ti", 0.271, 4.121, 24.343], ["Ti", 1.847, 7.349, 24.343], ["Si", 1.042, 1.7, 24.954], ["Si", 2.618, 4.928, 24.954], ["Si", 4.16, 0.086, 24.954], ["Si", 5.736, 3.314, 24.954], ["Si", 7.311, 6.542, 24.954], ["Si", 1.83, 3.314, 26.521], ["Si", 3.406, 6.542, 26.521], ["Si", 4.948, 1.7, 26.521], ["Si", 6.523, 4.928, 26.521], ["Si", 0.254, 0.086, 26.521], ["Ti", 7.294, 2.507, 27.132], ["Ti", 1.059, 5.735, 27.132], ["Ti", 2.601, 0.893, 27.132], ["Ti", 4.177, 4.121, 27.132], ["Ti", 5.753, 7.349, 27.132], ["Mo", 1.408, 7.184, 15.443], ["Mo", 3.982, 8.055, 15.369], ["Mo", 6.511, 0.896, 15.413], ["Mo", 1.264, 1.808, 15.37], ["Mo", 3.839, 2.68, 15.444], ["Mo", 6.502, 3.556, 15.322], ["Mo", 1.25, 4.534, 15.461], ["Mo", 3.999, 5.332, 15.461], ["Mo", 6.558, 6.306, 15.32], ["Mo", 2.627, 6.276, 13.224], ["Mo", 5.255, 7.164, 13.172], ["Mo", 0.012, 0.007, 13.176], ["Mo", 2.607, 0.897, 13.169], ["Mo", 5.203, 1.786, 13.176], ["Mo", 7.804, 2.699, 13.173], ["Mo", 2.622, 3.587, 13.225], ["Mo", 5.199, 4.481, 13.192], ["Mo", 0.049, 5.382, 13.191], ["Mo", 3.922, 5.378, 10.968], ["Mo", 6.538, 6.274, 10.961], ["Mo", 1.332, 7.172, 10.959], ["Mo", 3.904, -0.005, 10.963], ["Mo", 6.513, 0.897, 10.956], ["Mo", 1.311, 1.799, 10.963], ["Mo", 3.917, 2.691, 10.959], ["Mo", 6.522, 3.59, 10.962], ["Mo", 1.326, 4.486, 10.968], ["Ti", 5.002, 1.731, 17.674], ["Ti", 6.524, 4.928, 17.679], ["Ti", 0.203, 0.056, 17.673], ["Ti", 1.935, 3.33, 17.727], ["Ti", 3.302, 6.528, 17.727], ["Si", 2.603, 0.894, 17.366], ["Si", 4.218, 4.13, 18.109], ["Si", 5.628, 7.35, 17.462], ["Si", 7.42, 2.505, 17.472], ["Si", 1.018, 5.727, 18.108], ["Si", 3.36, 2.395, 19.631], ["Si", 5.007, 5.843, 19.618], ["Si", 6.507, 0.892, 19.582], ["Si", 0.231, 4.015, 19.62], ["Si", 1.878, 7.461, 19.631], ["Ti", 1.023, 1.697, 20.404], ["Ti", 2.619, 4.928, 20.319], ["Ti", 4.18, 0.09, 20.405], ["Ti", 5.702, 3.327, 20.359], ["Ti", 7.346, 6.529, 20.36], ["Si", 1.829, 3.317, 22.31], ["Si", 3.408, 6.539, 22.31], ["Si", 4.948, 1.703, 22.32], ["Si", 6.524, 4.928, 22.305], ["Si", 0.255, 0.083, 22.32], ["Si", 2.601, 0.893, 22.354], ["Si", 4.176, 4.122, 22.34], ["Si", 5.757, 7.35, 22.347], ["Si", 7.29, 2.506, 22.347], ["Si", 1.06, 5.734, 22.34]]}, "run_times": ["r²SCAN relaxation of a bulk crystal, in our DFT code (1 atoms): 4 s on 8 vCPUs (AMD EPYC).", "r²SCAN relaxation of a bulk crystal, in our DFT code (6 atoms): 19 s on 16 vCPUs (AMD EPYC).", "r²SCAN relaxation of the bulk crystals on their common plane lattice, in our DFT code (6 atoms): 52 s on 16 vCPUs (AMD EPYC).", "search for the stack's forms with the learned potentials PET-MAD-XS and PET-MAD, 2 runs (95 atoms): 234 to 258 s each on 16 vCPUs (AMD EPYC).", "r²SCAN relaxation of the stack, in our DFT code, 2 runs (95 atoms): 351 to 1,934 s each on 16 vCPUs (AMD EPYC, Intel Xeon).", "r²SCAN single point, in our DFT code, 4 runs (45 to 95 atoms): 349 to 1,806 s each on 16 vCPUs (AMD EPYC, Intel Xeon).", "r²SCAN single point, in our DFT code (95 atoms): 43 s on one H100.", "r²SCAN relaxation of one of the parted halves, in our DFT code, 3 runs (45 to 50 atoms): 46 to 105 s each on 16 vCPUs (AMD EPYC, Intel Xeon).", "PBEsol relaxation of a bulk crystal, in our DFT code (1 atoms): 6 s on 8 vCPUs (AMD EPYC).", "PBEsol relaxation of a bulk crystal, in our DFT code (6 atoms): 54 s on 16 vCPUs (Intel Xeon).", "PBEsol single point, in our DFT code, 2 runs (45 to 50 atoms): 140 to 203 s each on 16 vCPUs (AMD EPYC).", "RPBE relaxation of a bulk crystal, in our DFT code (1 atoms): 6 s on 8 vCPUs (AMD EPYC).", "RPBE relaxation of a bulk crystal, in our DFT code (6 atoms): 84 s on 16 vCPUs (Intel Xeon).", "RPBE single point, in our DFT code, 2 runs (45 to 50 atoms): 154 to 494 s each on 16 vCPUs (AMD EPYC, Intel Xeon).", "PBEsol single point, in our DFT code (95 atoms): 25 s on one H100.", "RPBE single point, in our DFT code (95 atoms): 23 s on one H100.", "r²SCAN transmission in our DFT code, 2 runs (230 atoms): 115 to 746 s each on one H100.", "PBEsol transmission in our DFT code, 2 runs (230 atoms): 78 to 800 s each on one H100.", "LAK transmission in our DFT code, 2 runs (230 atoms): 121 to 984 s each on one H100."]}